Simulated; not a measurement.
{"formula": "NaLi2PaS4", "space_group": "P2/m", "property": "Bader charges", "method": {"name": "r²SCAN, with Bader's analysis of the density", "program": "our DFT code", "known_error": "In our tests on over 100 crystals, our DFT code's and VASP's mean charges of an element differed by 0.01 e in the median, and by about 0.3 e at most, in perchlorates, where our DFT code's match a calculation with all the electrons."}, "notes": ["A Bader charge is not an oxidation state: in a salt it's usually smaller, and in an alloy it also counts how the atoms share the space.", "Our own script averages the atoms' charges, and gives any maximum of the density on a bond between two like atoms of a non-metal or metalloid to those atoms.", "The values leave out spin–orbit coupling.", "The remaining notes are on the crystal's structure and ground state.", "Few compounds of Pa have been made, so a missing competing phase is likelier than usual.", "The gap in r²SCAN is typically 20 to 30% too narrow, by our tests.", "With spin–orbit coupling a gap in r²SCAN is usually too narrow, so it needn't be nearer the real one than the gap without."], "values": {"mean_charges_e": {"Na": 0.85, "Li": 0.91, "Pa": 2.34, "S": -1.25}, "mean_basin_volumes_Å3": {"Na": 8.5, "Li": 4.0, "Pa": 18.6, "S": 32.1}}, "structure": {"cell": {"a": 6.413, "b": 4.006, "c": 6.692, "beta": 108}, "sites": [["Na", "1a", 0, 0, 0], ["Li", "1e", 0.5, 0.5, 0], ["Li", "1g", 0.5, 0, 0.5], ["Pa", "1f", 0, 0.5, 0.5], ["S", "2m", 0.2473, 0, 0.7303], ["S", "2n", 0.2497, 0.5, 0.2687]], "relaxed_in": "r²SCAN", "starting_structure": "a calculated one from the Alexandria database"}, "ground_state": {"method": "r²SCAN", "program": "our DFT code", "energy_above_hull_meV_per_atom": 44, "magnetic_order": "none"}, "run_times": {"this_property": ["Our DFT code, r²SCAN single point with Bader charges (8 atoms, 240 k-points): 29 s on 4 vCPUs (Intel Xeon)."]}}